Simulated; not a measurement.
{"formula": "Mg3N2", "space_group": "R-3c", "property": "phonon spectrum", "method": {"name": "harmonic phonons by finite displacements in r²SCAN", "program": "The DFT code for the forces and phonopy 4.13 for the interpolation, with our own scripts for the force constants and sums", "known_error": "In our tests of r²SCAN on insulators without moments, the highest optical frequency at Γ, without any longitudinal shift, was typically 1.3% from the measured one (91 crystals) and the entropy at 298 K 1.2% (62), with nine in ten within about 6 and 4%, but one soft polar mode was 30% too low."}, "notes": ["The force constants are from frozen waves at 4 distinct wavevectors, on a superlattice that is at least 10 Å across.", "The LO–TO splitting is from Born charges and ε∞ found by perturbation theory with r²SCAN.", "The optical frequencies at Γ are without the shift of the longitudinal modes.", "The sums over the modes are given whether or not the crystal survives to each temperature, and leave out anharmonicity and thermal expansion.", "An instability between the calculated wavevectors could be missed, as could a weak one to a uniform strain.", "The Debye temperature is that of a Debye spectrum with the same mean frequency, and can lie far from the usual one, which rests on the sound waves.", "The dispersion's lines are in the reciprocal axes of the conventional cell, and run from Γ up to the wave that doubles the primitive cell. A point with * is interpolated, which is least sure for the lowest branches, and can make a real mode imaginary. At ζ = 0 the longitudinal modes have their shift for that direction.", "Wavevectors q are in the reciprocal axes of the conventional cell.", "The remaining notes are on the crystal's structure and ground state.", "The gap in r²SCAN is typically 20 to 30% too narrow, by our tests."], "caution": "The crystal's structure or ground state is in some doubt; see the notes after the results.", "structure": {"cell": {"a": 5.386, "c": 14.277}, "sites": [["Mg", "18e", 0.2988, 0, 0.25], ["N", "12c", 0, 0, 0.1449]], "relaxed_in": "r²SCAN", "starting_structure": "a calculated one from the Alexandria database"}, "values": {"has_imaginary_modes": false, "highest_frequency_cm-1": 685, "optical_frequencies_at_gamma_cm-1": [229, 229, 259, 272, 272, 281, 281, 313, 368, 369, 382, 382, 401, 401, 427, 437, 477, 477, 502, 503, 504, 504, 539, 548, 548, 565, 565], "highest_longitudinal_frequency_at_gamma_cm-1": 685, "frequencies_at_zone_boundary_cm-1": {"q = (0, 1/2, 1)": [156, 185, 211, 228, 229, 240, 249, 276, 287, 294, 301, 323, 338, 340, 343, 365, 411, 460, 463, 464, 480, 491, 497, 509, 517, 550, 577, 585, 605, 614], "q = (1/2, 0, 1/2)": [164, 164, 195, 195, 230, 230, 268, 268, 298, 298, 319, 319, 331, 331, 376, 376, 407, 407, 463, 463, 484, 484, 501, 501, 529, 529, 568, 568, 642, 642], "q = (0, 0, 3/2)": [175, 175, 175, 175, 244, 244, 286, 286, 286, 286, 313, 313, 372, 372, 372, 372, 433, 433, 436, 436, 490, 490, 490, 490, 560, 560, 560, 560, 612, 612]}, "dispersion_cm-1": {"(ζ, 0, 0)": {"ζ = 0": [0, 0, 0, 229, 229, 259, 272, 276, 281, 281, 313, 368, 369, 381, 382, 401, 401, 427, 437, 477, 490, 502, 503, 504, 539, 548, 548, 565, 565, 685], "ζ = 3/4*": [142, 153, 213, 215, 222, 237, 260, 265, 270, 295, 332, 335, 343, 356, 375, 386, 414, 433, 443, 454, 486, 487, 495, 501, 531, 553, 571, 574, 606, 627], "ζ = 3/2": [156, 185, 211, 228, 229, 240, 249, 276, 287, 294, 301, 323, 338, 340, 343, 365, 411, 460, 463, 464, 480, 491, 497, 509, 517, 550, 577, 585, 605, 614]}, "(ζ, ζ, 0)": {"ζ = 0": [0, 0, 0, 229, 229, 259, 272, 276, 281, 281, 313, 368, 369, 381, 382, 401, 401, 427, 437, 477, 490, 502, 503, 504, 539, 548, 548, 565, 565, 685], "ζ = 1/3*": [168, 170, 201, 213, 230, 231, 240, 268, 278, 296, 303, 337, 340, 363, 386, 387, 406, 420, 429, 448, 489, 500, 500, 511, 513, 519, 569, 605, 609, 637], "ζ = 1/2": [156, 185, 211, 228, 229, 240, 249, 276, 287, 294, 301, 323, 338, 340, 343, 365, 411, 460, 463, 464, 480, 491, 497, 509, 517, 550, 577, 585, 605, 614]}, "(0, 0, ζ)": {"ζ = 0": [0, 0, 0, 229, 229, 272, 272, 281, 281, 284, 313, 368, 369, 381, 381, 401, 401, 427, 477, 477, 502, 503, 504, 504, 539, 548, 548, 565, 565, 626], "ζ = 3/4*": [94, 94, 149, 219, 219, 271, 271, 278, 285, 292, 292, 370, 370, 378, 393, 393, 396, 423, 450, 479, 480, 480, 500, 500, 552, 552, 564, 564, 582, 625], "ζ = 3/2": [175, 175, 175, 175, 244, 244, 286, 286, 286, 286, 313, 313, 372, 372, 372, 372, 433, 433, 436, 436, 490, 490, 490, 490, 560, 560, 560, 560, 612, 612]}}, "density_of_states": {"bin_width_cm-1": 40, "percent_of_modes": [0, 0, 1, 3, 4, 11, 9, 11, 7, 8, 8, 6, 15, 6, 8, 4, 1, 0]}, "mean_frequency_cm-1": 385, "mean_frequency_by_element_cm-1": {"Mg": 324, "N": 476}, "debye_temperature_of_the_mean_frequency_K": 739, "widest_gap_cm-1": 0, "zero_point_energy_meV_per_atom": 71.6, "vibrational_free_energy_meV_per_atom": {"50 K": 72, "100 K": 71, "200 K": 66, "298 K": 54, "600 K": -18, "1000 K": -169}, "vibrational_entropy_J_per_K_mol_atoms": {"50 K": 0.3, "100 K": 2.0, "200 K": 8.4, "298 K": 15.0, "600 K": 29.8, "1000 K": 41.9}, "isochoric_heat_capacity_J_per_K_mol_atoms": {"50 K": 0.9, "100 K": 5.1, "200 K": 13.9, "298 K": 18.6, "600 K": 23.1, "1000 K": 24.2}, "isochoric_specific_heat_at_298_K_J_per_g_K": 0.922, "mean_on_site_force_constant_N_per_m": {"Mg": 169, "N": 199}, "rms_displacement_along_one_axis_at_298_K_Å": {"Mg": 0.072, "N": 0.069}, "rms_displacement_along_one_axis_at_0_K_Å": {"Mg": 0.05, "N": 0.054}, "rms_displacement_by_axis_at_298_K_Å": {"Mg": {"c": 0.074, "perpendicular to c": 0.071}, "N": {"c": 0.072, "perpendicular to c": 0.067}}}, "measured": ["Measured on Mg3N2 (α, Ia-3): heat capacity 24.05 cal/(mol K) (293 K).", "Measured on Mg3N2 (Ia-3): heat capacity 104.6 J/(mol K), or 20.92 J/(K·mol of atoms) (298 K).", "Measured on Mg3N2 (Ia-3): heat capacity 104.56 J/(mol K) (298 K).", "Measured on Mg3N2 (cubic, Ia-3): standard entropy 88 J/(mol K)."], "ground_state": {"method": "r²SCAN", "program": "dft", "energy_above_hull_meV_per_atom": 56, "magnetic_order": "none"}, "notes_on_the_results": {"notes": ["The zone's boundary is listed only where a wave doubles the cell. The softest mode there has 85% of its kinetic energy on Mg and 15% on N. Mg moves furthest.", "The spectrum has no gap wider than 6 cm⁻¹.", "The remaining notes are on the crystal's structure and ground state.", "The crystal lies 56 meV per atom above another structure of this formula, one from the Materials Project in space group Ia-3."]}, "run_times": {"this_property": ["r²SCAN single point, 7 runs (10 atoms, 6×6×6 k-mesh): 6 to 18 s each on 4 vCPUs (AMD EPYC), summing to 1.7 min.", "r²SCAN single point, 19 runs (20 atoms, 108 k-points): 8 to 15 s each on 16 vCPUs (AMD EPYC), summing to 4.1 min.", "r²SCAN DFPT permittivity and Born charges with their ground state (10 atoms, 5×5×5 k-mesh, 7×7×7 k-mesh for the density and further k-points of its own for the field's response): 18 s on 16 vCPUs (AMD EPYC).", "phonopy, phonon spectrum and thermal properties from given force constants (10 atoms): 3 s on 4 vCPUs (AMD EPYC).", "phonopy, phonon density of states from given force constants (10 atoms): 2 s on 4 vCPUs (AMD EPYC).", "phonopy, phonon dispersion from given force constants (10 atoms): 1 s on 4 vCPUs (AMD EPYC).", "Together these used 78 vCPU-minutes."]}}